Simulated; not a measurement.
{"formula": "Sr3IrCu", "space_group": "Pmmn", "property": "Bader charges", "method": {"name": "r²SCAN, with Bader's analysis of the density", "program": "our DFT code", "known_error": "In our tests on over 100 crystals, our DFT code's and VASP's mean charges of an element differed by 0.01 e in the median, and by about 0.3 e at most, in perchlorates, where our DFT code's match a calculation with all the electrons."}, "notes": ["Sites are numbered by element in the order of the structure's list, and are given only where an element's atoms differ by 0.05 e or more.", "A Bader charge is not an oxidation state: in a salt it's usually smaller, and in an alloy it also counts how the atoms share the space.", "Our own script averages the atoms' charges, and gives any maximum of the density on a bond between two like atoms of a non-metal or metalloid to those atoms.", "Electrons between the atoms, as in an electride, count as an atom's unless the density has a maximum there.", "The values leave out spin–orbit coupling."], "structure": {"origin_choice": 2, "cell": {"a": 4.445, "b": 9.814, "c": 6.97}, "sites": [["Sr", "2a", 0.25, 0.25, 0.2311], ["Sr", "4e", 0.25, 0.0593, 0.7099], ["Ir", "2b", 0.25, 0.75, 0.4583], ["Cu", "2b", 0.25, 0.75, 0.107]], "relaxed_in": "r²SCAN", "starting_structure": "a calculated one from the Alexandria database"}, "values": {"mean_charges_e": {"Sr": 1.18, "Ir": -2.28, "Cu": -1.26}, "charges_of_unlike_sites_e": {"Sr1": 1.14, "Sr2": 1.2}, "mean_basin_volumes_Å3": {"Sr": 23.6, "Ir": 42.4, "Cu": 38.7}}, "ground_state": {"method": "r²SCAN", "program": "our DFT code", "energy_above_hull_meV_per_atom": 72, "magnetic_order": "none"}, "run_times": {"this_property": ["Our DFT code, r²SCAN single point with Bader charges (10 atoms, 288 k-points): 40 s on 4 vCPUs (AMD EPYC)."]}}